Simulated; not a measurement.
{"series": "AlF*, on the clean faces of conductors", "what_changes": "the face", "about": "These values are gathered from the members' own records, and the series may have further members that aren't given here. A pair of members is compared in the methods that have both. The methods disagree on it if two put it in opposite orders, each by more than any stated margin, and it's otherwise too close to tell if one is within that margin. Signs are counted likewise. A percentage is null where the mean size is within the margin. Agreement between methods doesn't show that they're right.", "quantities": [{"quantity": "the energy of AlF(g) → AlF*, in eV", "methods_and_checks": ["Plane-wave PAW DFT. rev-vdW-DF2 made the structures and vibrations, from starts that learned potentials proposed, and r²SCAN+rVV10, optB88-vdW and RPBE are single points on those structures. optB88-vdW is close kin to rev-vdW-DF2, so their agreement shows little, and RPBE has no dispersion, so it binds large fragments too weakly. A star marks what is adsorbed. Each fragment is alone in its cell on a clean face, where a film that grows is crowded and rough. Energies are electronic, with no zero-point energy unless they say so. Against 9 binding energies of H, O and small molecules on Ru, Rh and Ir, derived from measurements, the mean absolute error was 0.33 eV (29% of the mean size) in rev-vdW-DF2, 0.49 (43%) in r²SCAN+rVV10, 0.33 (29%) in optB88-vdW and 0.29 (25%) in RPBE. In rev-vdW-DF2, all of them were too strong. RPBE's error is mostly that of NH₃ and two alkanes, which it binds too weakly or not at all. In rev-vdW-DF2, 7 differences between them of over 0.2 eV (0.61 on average) were 25% off, and 100% had the right sign. So rev-vdW-DF2 missed our pass mark (0.2 eV and 25%, with differences under 50% off and 85% right in sign). Trends between faces are barely tested. No measured case had a halogen, a precursor or a large ligand, or was on Mo or a compound. In all 26 whole reactions that were checked against tabulated enthalpies (of metal halides, carbonyls and RuO₄), all four methods put the way from the gaseous precursor to the film too far uphill, by a mean 1.6 to 1.9 eV a molecule (47% to 57% of the mean size). Their spread doesn't show this error, and how it's shared among the steps is unknown."], "members": [{"member": "Al₃Ta(110)", "rev-vdW-DF2": -1.27, "r²SCAN+rVV10": -1.65, "optB88-vdW": -1.19, "RPBE": -1.17}, {"member": "Al₃Ti(110)", "rev-vdW-DF2": -1.86, "r²SCAN+rVV10": -2.33, "optB88-vdW": -1.77, "RPBE": -1.65}, {"member": "CoAl(110)", "rev-vdW-DF2": -2.83, "r²SCAN+rVV10": -3.38, "optB88-vdW": -2.75, "RPBE": -2.54}, {"member": "D0₂₃-ZrAl₃(110)", "rev-vdW-DF2": -1.65, "r²SCAN+rVV10": -2.15, "optB88-vdW": -1.55, "RPBE": -1.51}, {"member": "Ir(111)", "rev-vdW-DF2": -3.39, "r²SCAN+rVV10": -4.01, "optB88-vdW": -3.34, "RPBE": -3.01}, {"member": "IrAl(110)", "rev-vdW-DF2": -3.17, "r²SCAN+rVV10": -3.78, "optB88-vdW": -3.09, "RPBE": -2.9}, {"member": "Mo(110)", "rev-vdW-DF2": -2.54, "r²SCAN+rVV10": -3.03, "optB88-vdW": -2.49, "RPBE": -2.29}, {"member": "Mo(111)", "rev-vdW-DF2": -3.09, "r²SCAN+rVV10": -3.73, "optB88-vdW": -2.98, "RPBE": -2.71}, {"member": "Mo(321)", "rev-vdW-DF2": -3.05, "r²SCAN+rVV10": -3.59, "optB88-vdW": -2.96, "RPBE": -2.76}, {"member": "NiAl(100)", "rev-vdW-DF2": -2.44, "r²SCAN+rVV10": -2.88, "optB88-vdW": -2.43, "RPBE": -2.34}, {"member": "NiAl(110)", "rev-vdW-DF2": -2.16, "r²SCAN+rVV10": -2.72, "optB88-vdW": -2.09, "RPBE": -1.91}, {"member": "Ni₂Al₃(10-11)", "rev-vdW-DF2": -2.02, "r²SCAN+rVV10": -2.42, "optB88-vdW": -2.0, "RPBE": -1.98}, {"member": "Rh(100)", "rev-vdW-DF2": -3.61, "r²SCAN+rVV10": -4.21, "optB88-vdW": -3.55, "RPBE": -3.21}, {"member": "Rh(111)", "rev-vdW-DF2": -3.17, "r²SCAN+rVV10": -3.7, "optB88-vdW": -3.13, "RPBE": -2.78}, {"member": "Rh(211)", "rev-vdW-DF2": -3.83, "r²SCAN+rVV10": -4.48, "optB88-vdW": -3.74, "RPBE": -3.4}, {"member": "RhAl(110)", "rev-vdW-DF2": -2.89, "r²SCAN+rVV10": -3.43, "optB88-vdW": -2.82, "RPBE": -2.6}, {"member": "Ru(0001)", "rev-vdW-DF2": -2.9, "r²SCAN+rVV10": -3.41, "optB88-vdW": -2.84, "RPBE": -2.54}, {"member": "W(110)", "rev-vdW-DF2": -2.65, "r²SCAN+rVV10": -3.21, "optB88-vdW": -2.57, "RPBE": -2.41}, {"member": "γ-TiAl(110)", "rev-vdW-DF2": -2.1, "r²SCAN+rVV10": -2.62, "optB88-vdW": -2.02, "RPBE": -1.89}], "agreement": {"margin": 0.05, "all methods but RPBE": {"on_each_member's_sign": {"agree": 19, "disagree": 0}, "on_each_pair's_order": {"agree": 163, "disagree": 0, "too_close_to_tell": 8}}, "all methods": {"on_each_member's_sign": {"agree": 19, "disagree": 0}, "on_each_pair's_order": {"agree": 159, "disagree": 2, "too_close_to_tell": 10}}, "r²SCAN+rVV10 against rev-vdW-DF2": {"on_each_member's_sign": {"agree": 19, "disagree": 0}, "on_each_pair's_order": {"agree": 164, "disagree": 0, "too_close_to_tell": 7}, "mean_difference": -0.532, "mean_absolute_difference_as_percent_of_the_mean_size": 20.0, "mean_absolute_difference_in_changes_between_members_as_percent_of_their_mean_size": 10.9}, "optB88-vdW against rev-vdW-DF2": {"on_each_member's_sign": {"agree": 19, "disagree": 0}, "on_each_pair's_order": {"agree": 167, "disagree": 0, "too_close_to_tell": 4}, "mean_difference": 0.0689, "mean_absolute_difference_as_percent_of_the_mean_size": 2.6, "mean_absolute_difference_in_changes_between_members_as_percent_of_their_mean_size": 3.7}, "RPBE against rev-vdW-DF2": {"on_each_member's_sign": {"agree": 19, "disagree": 0}, "on_each_pair's_order": {"agree": 162, "disagree": 2, "too_close_to_tell": 7}, "mean_difference": 0.264, "mean_absolute_difference_as_percent_of_the_mean_size": 9.9, "mean_absolute_difference_in_changes_between_members_as_percent_of_their_mean_size": 16.3}}}]}